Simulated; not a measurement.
{"material": "Ia-3 La₂O₃(110) on Im-3m Nb(110)", "what": "A dielectric film's permittivity, and the inverse capacitance of its ideal interface, calculated in r²SCAN+rVV10", "check_against_measurements": "The interface capacitance from this method failed its check against measurements, so it is only an ideal, abrupt interface's and shouldn't be taken for a real device's. On six measured capacitors it did worse than guessing, being about 60 m²/F too low for two of amorphous Al₂O₃, for which sapphire stood in, and from 7 too low to 9 too high for the others. The permittivities were far better than guessing, but also missed the bars that were set beforehand: the static one through a few crystals with soft modes, and the electronic one narrowly.", "cell": {"method": "Both lattices are from r²SCAN+rVV10 in VASP, and the electrode is strained to fit the film. This is the pair's smallest fit, whose faces needn't be those that would grow. The learned potential PET-MAD, with D3's dispersion, relaxed 32 placings and chose the endings and how the two lie. r²SCAN+rVV10 in our DFT code then relaxed the stack to 0.01 eV/Å, within any symmetry that it nearly had, and with the electrode's last 3 Å held where that potential left it. The DFT runs have no spin. It wasn't searched for unstable modes, and nothing tests whether the two would react.", "film": {"bulk_lattice_lengths_A": [11.335, 11.335, 11.335], "atoms": 140, "thickness_between_outer_atoms_A": 26.4, "plane_at_the_interface_before_relaxing": "4 O and 3 La"}, "electrode": {"bulk_lattice_lengths_A": [3.294, 3.294, 3.294], "atoms": 60, "thickness_between_outer_atoms_A": 9.8, "plane_at_the_interface_before_relaxing": "12 Nb", "strain_in_the_plane": "−0.7% and −0.7%"}, "shortest_distance_across": "2.01 Å, from the electrode's Nb to the film's O"}, "with_frozen_ions": {"method": "r²SCAN+rVV10, with electrons and then holes drawn in by a charged sheet over the film. The ions are frozen.", "program": "our DFT code", "no_value": "The gate changed the filling of the film's own levels by more than our limit, which is 2% of the added carriers, with both electrons and holes. That says nothing of a real stack's leakage, since this functional's gaps are too narrow and the levels may belong to the film's cut faces."}, "bulk_crystal": {"method": "The dielectric response of the film's bulk crystal in r²SCAN+rVV10, along the film's normal, at 0 K and in a fixed cell", "program": "our DFT code", "known_error": "Against measurements, the electronic value was 5% too high on average (41 crystals). The static one was a median of 5% off (43), but up to 60% too high where a mode is soft, and over three times too high in rutile.", "pressure_at_this_lattice_GPa": 0.3, "static_permittivity": 16.6, "electronic_permittivity": 4.03}, "structure": {"about": "As relaxed above. The first 140 atoms are the film's.", "cell_in_the_plane_A": [[9.816, 0.0], [-3.272, 9.255]], "symbols": "La O O O La La O O O La O La O O La La O O La O La O O O La La O O O La O La O O La La O O La O La O O O La La O O O La O La O O La La O O La O La O O O La La O O O La O La O O La La O O La O La O O O La La O O O La O La O O La La O O La O La O O O La La O O O La O La O O La La O O La O La O O O La La O O O La O La O O La La O O La O Nb Nb Nb Nb Nb Nb Nb Nb Nb Nb Nb Nb Nb Nb Nb Nb Nb Nb Nb Nb Nb Nb Nb Nb Nb Nb Nb Nb Nb Nb Nb Nb Nb Nb Nb Nb Nb Nb Nb Nb Nb Nb Nb Nb Nb Nb Nb Nb Nb Nb Nb Nb Nb Nb Nb Nb Nb Nb Nb Nb", "positions_A": "8.41 0.96 44.02; 2.59 3.92 43.91; -0.96 5.56 43.99; 0.92 0.88 43.85; -1.85 7.80 43.81; 4.71 3.19 43.79; 0.38 8.11 43.52; 5.46 8.07 43.64; 6.11 1.34 43.70; 1.32 5.90 43.62; 5.72 4.55 42.28; 1.48 2.44 42.25; 8.78 2.24 42.16; 2.70 7.04 41.99; 1.69 9.23 42.00; 8.15 4.62 41.96; 3.88 2.19 41.90; -2.27 6.97 41.68; 5.05 6.81 41.68; 0.74 4.74 41.66; 5.10 3.32 40.11; 0.57 8.10 40.05; 1.07 1.35 40.09; 6.01 1.03 39.97; 8.38 1.42 39.91; 1.81 6.06 39.90; 5.49 8.31 39.84; 7.42 3.73 39.77; 4.16 5.51 39.74; -1.81 8.25 39.70; 0.89 4.62 38.21; 4.73 0.13 38.15; 4.07 2.54 38.12; 7.34 6.66 38.00; 1.64 2.32 37.92; 4.92 6.94 37.91; 2.49 7.23 37.82; 9.04 2.09 37.70; -1.45 4.50 37.68; 2.37 0.02 37.61; 1.83 5.65 36.13; 5.65 8.36 36.06; 5.65 0.89 36.04; 4.32 5.58 35.97; 4.72 3.20 35.90; -1.82 7.84 35.91; 7.10 3.62 35.84; 2.23 3.31 35.76; -0.55 5.80 35.75; 8.00 1.29 35.67; -0.78 9.19 34.20; 4.73 7.07 34.12; 2.23 6.90 34.10; -0.55 2.45 33.98; -1.63 4.63 33.90; 4.91 0.00 33.90; 7.10 6.81 33.81; 4.32 2.36 33.68; 1.83 2.19 33.66; 7.33 0.07 33.59; -1.45 7.97 32.12; 7.10 3.46 32.05; 4.32 5.95 32.03; -0.55 5.65 31.96; 1.83 6.05 31.89; 8.37 1.42 31.89; 2.23 3.68 31.81; 0.90 8.37 31.75; 0.90 0.91 31.73; 4.72 3.60 31.65; 4.17 9.25 30.18; 8.00 4.76 30.12; -2.48 7.17 30.10; 4.06 2.02 29.96; 4.91 6.94 29.88; 1.64 2.32 29.87; -0.78 2.61 29.79; 2.49 6.72 29.67; 1.83 9.13 29.66; 5.65 4.64 29.57; 8.37 1.03 28.10; 2.38 3.73 28.02; -0.89 5.52 28.03; 1.05 0.96 27.93; -1.82 7.84 27.89; 4.72 3.21 27.87; 0.56 8.25 27.81; 5.51 7.94 27.73; 6.00 1.18 27.72; 1.46 5.92 27.64; 5.75 4.56 26.15; 1.45 2.45 26.08; 8.78 2.26 26.06; 2.74 7.07 25.95; 4.93 0.01 25.88; -1.64 4.62 25.90; 3.83 2.19 25.76; -2.23 6.97 25.69; 5.10 6.82 25.63; 0.78 4.71 25.55; 5.09 3.36 24.08; 0.58 8.08 24.06; 1.04 1.36 23.97; 6.00 1.04 23.95; 8.39 1.44 23.82; 1.84 6.05 23.85; 5.50 8.33 23.79; 7.46 3.75 23.73; 4.19 5.56 23.67; -1.81 8.24 23.68; 0.95 4.61 22.13; 4.72 0.16 22.14; 4.07 2.58 22.02; 7.30 6.67 21.97; 1.66 2.28 21.78; 4.90 6.98 21.84; 2.49 7.28 21.72; 9.05 2.09 21.55; -1.40 4.52 21.70; -0.88 9.22 21.72; 1.87 5.71 20.01; 5.62 8.37 19.89; 5.71 0.97 20.08; 4.35 5.65 19.86; 4.77 3.28 19.80; -1.85 7.90 19.90; 7.16 3.68 19.82; 2.26 3.44 19.68; -0.49 5.90 19.80; 7.95 1.29 19.49; 2.43 0.44 18.90; 4.82 7.09 17.97; 2.18 6.88 17.82; -0.77 2.43 17.64; -1.50 4.71 18.06; 1.37 9.15 18.25; -2.39 6.88 17.67; 4.41 2.24 17.66; 1.77 2.24 17.74; 3.75 9.25 17.60; 8.29 2.27 6.00; 6.66 2.27 8.24; 8.29 2.27 10.60; 6.66 2.22 13.11; 8.55 2.31 15.61; 6.65 4.59 6.00; 5.02 4.59 8.24; 6.67 4.57 10.62; 5.02 4.54 12.94; 6.63 4.49 15.14; 5.01 6.90 6.00; 3.38 6.90 8.24; 5.02 6.90 10.56; 3.36 6.94 12.93; 4.96 6.93 14.97; 3.38 9.22 6.00; 1.75 9.22 8.24; 3.37 9.25 10.66; 1.77 9.22 13.05; 6.74 0.04 15.61; 5.01 2.27 6.00; 3.38 2.27 8.24; 5.02 2.27 10.62; 3.42 2.24 12.90; 4.87 2.27 15.70; 3.38 4.59 6.00; 1.75 4.59 8.24; 3.39 4.59 10.59; 1.75 4.66 12.91; 3.37 4.62 15.16; 1.74 6.90 6.00; 0.11 6.90 8.24; 1.76 6.92 10.62; 0.11 6.94 13.07; 1.88 6.84 15.79; 0.11 9.22 6.00; -1.52 9.22 8.24; 0.13 9.19 10.62; -1.53 9.18 12.88; 0.18 9.07 15.15; 1.74 2.27 6.00; 0.11 2.27 8.24; 1.76 2.27 10.54; 0.11 2.31 12.87; 1.79 2.30 14.91; 0.11 4.59 6.00; -1.52 4.59 8.24; 0.10 4.63 10.62; -1.55 4.58 12.96; 0.05 4.74 15.08; -1.53 6.90 6.00; 6.66 6.90 8.24; -1.53 6.91 10.60; 6.65 6.89 12.90; -1.86 6.98 15.68; -3.17 9.22 6.00; 5.02 9.22 8.24; -3.15 9.21 10.56; 8.29 0.02 12.93; -3.17 9.24 15.06"}, "run_times": ["structure search with the learned potential PET-MAD and D3 (200 atoms): 333 s on 16 vCPUs (AMD EPYC).", "r²SCAN+rVV10 relaxation of the stack in our DFT code (200 atoms): 1,385 s on 32 vCPUs (AMD EPYC).", "r²SCAN+rVV10 gating of the stack with frozen ions in our DFT code, 2 runs (200 atoms): 1,575 to 1,808 s each on 60 vCPUs (Intel Xeon).", "r²SCAN+rVV10 dielectric response of the bulk crystal in our DFT code (40 atoms): 202 s on 32 vCPUs (AMD EPYC)."]}